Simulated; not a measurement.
{"formula": "LaRh2Cu2B", "space_group": "Cmm2", "property": "Bader charges", "method": {"name": "r²SCAN, with Bader's analysis of the density", "program": "our DFT code", "known_error": "In our tests on over 100 crystals, our DFT code's and VASP's mean charges of an element differed by 0.01 e in the median, and by about 0.3 e at most, in perchlorates, where our DFT code's match a calculation with all the electrons."}, "notes": ["Sites are numbered by element in the order of the structure's list, and are given only where an element's atoms differ by 0.05 e or more.", "A Bader charge is not an oxidation state: in a salt it's usually smaller, and in an alloy it also counts how the atoms share the space.", "Our own script averages the atoms' charges, and gives any maximum of the density on a bond between two like atoms of a non-metal or metalloid to those atoms.", "Electrons between the atoms, as in an electride, count as an atom's unless the density has a maximum there."], "values": {"mean_charges_e": {"La": 1.51, "Rh": -0.58, "Cu": -0.13, "B": -0.09}, "charges_of_unlike_sites_e": {"Rh1": -0.53, "Rh2": -0.68, "Rh3": -0.55, "Cu1": -0.09, "Cu2": -0.17}, "mean_basin_volumes_Å3": {"La": 20.1, "Rh": 17.1, "Cu": 13.9, "B": 7.6}}, "structure": {"cell": {"a": 5.355, "b": 9.438, "c": 7.107}, "sites": [["La", "2a", 0, 0, 0], ["La", "2a", 0, 0, 0.4765], ["Rh", "2b", 0, 0.5, 0.2119], ["Rh", "2b", 0, 0.5, 0.7945], ["Rh", "4c", 0.25, 0.25, 0.1983], ["Cu", "4c", 0.25, 0.25, 0.7881], ["Cu", "4e", 0, 0.3262, 0.5045], ["B", "4e", 0, 0.3388, 0.001]], "relaxed_in": "r²SCAN", "starting_structure": "a calculated one, made by putting other elements into a structure from the Materials Project or the Crystallography Open Database and relaxing it with the learned potential PET-OMat"}, "ground_state": {"method": "r²SCAN", "program": "our DFT code", "energy_above_hull_meV_per_atom": 25, "magnetic_order": "none"}, "run_times": {"this_property": ["Our DFT code, r²SCAN single point with Bader charges (12 atoms, 567 k-points): 31 s on 16 vCPUs (AMD EPYC)."]}}